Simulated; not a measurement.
{"formula": "Pd16S7", "space_group": "I-43m", "property": "dilute substitutional solute", "of": {"solute": "Si"}, "method": {"name": "r²SCAN supercell, relaxed in a fixed cell and corrected for its strain", "program": "dft", "known_error": "In pure non-magnetic metals, plain r²SCAN missed 22 measured heats of solution by 0.13 eV on average and up to 0.5, 32 changes of volume by 0.6 Å³ and up to 3.8, with transition metals' the worst, and 18 bindings with a vacancy by 0.07 eV and up to 0.2, and all three heats at saturation were 0.3 to 0.7 eV too high; no compound was checked."}, "notes": ["One atom of Si took the place of one of S or Pd in a supercell of 92 atoms that repeats every 12.7 Å, and the atoms were relaxed in the fixed cell. Each of four unlike sites was calculated.", "An element's sites are numbered in the order in which the structure lists them."], "structure": {"cell": {"a": 8.986}, "sites": [["Pd", "8c", 0.1159, 0.1159, 0.1159], ["Pd", "24g", 0.1692, 0.1692, 0.4175], ["S", "6b", 0, 0.5, 0.5], ["S", "8c", 0.3438, 0.3438, 0.3438]], "relaxed_in": "r²SCAN", "starting_structure": "a measured one from the Crystallography Open Database"}, "values": {"replaces": "S", "site": ["S", "8c", 0.3438, 0.3438, 0.3438], "heat_of_solution_from_its_element_eV": -1.0, "chemical_potential_of_the_replaced_atom_for_that_heat_from_its_element_eV": -0.89, "heat_of_solution_at_saturation_eV": 1.23, "change_of_volume_Å3_per_solute_atom": 0.8}, "ground_state": {"method": "r²SCAN", "program": "dft", "energy_above_hull_meV_per_atom": 0, "magnetic_order": "none"}, "notes_on_the_results": {"notes": ["Its heat of solution on S2 is −1.00 eV, counted from Si (space group Fd-3m), so dissolving it gives off heat. That is for the growth of the host that favours the solute most, with a chemical potential, counted from the element at 0 K, of −0.89 eV for S, in equilibrium with solid Pd₃S from the Materials Project. The heat would be −0.35 eV on Pd2, −0.30 eV on S1 and 0.11 eV on Pd1, in the growth that favours each. So those differences needn't be site preferences. The Si prefers the site of S2 to that of Pd2 by 0.67 eV where the host is grown poorest in S, and the site of S2 to that of Pd2 by 0.61 eV where it is poorest in Pd. At saturation the heat on S2 is 1.23 eV, with chemical potentials, counted from the elements at 0 K, of −2.19 eV for Si and −0.85 eV for S, in equilibrium with solid PdS from the Materials Project and solid Pd₃Si from the Materials Project. The higher the heat at saturation, the less dissolves.", "With the Si on S2, relaxing moves the nearest atoms: 6 Pd by between 0.11 Å inwards and 0.03 Å outwards. The Si ends 0.28 Å off the site, and as nearest neighbours has 6 Pd at 2.33 to 2.40 Å. By the cell's stress and the host's bulk modulus, each atom of Si would swell the crystal by 0.8 Å³, or 5% of a mean atom's volume. This state has no moments, and no run started with one on the solute.", "On Pd2 the Si would change the volume by +0.4 Å³, and has 2 S at 2.27 to 2.51 Å and 5 Pd at 2.39 to 2.62 Å. On S1 it would change the volume by +0.8 Å³, and has 4 Pd at 2.27 Å. On Pd1 it would change the volume by −0.8 Å³, and has 9 Pd at 2.43 to 3.28 Å and 3 S at 2.56 Å.", "No site between the atoms was calculated. Each cell was relaxed again after the Si had been pushed 0.3 Å off its place, so that no symmetry could hold it. That gained no more than 0.02 eV. A lower form may still have been missed. Zero-point motion and the entropy of vibrations are left out."]}, "run_times": {"this_property": ["Choice of a supercell: 2 s on 16 vCPUs (Intel Xeon).", "r²SCAN single point (23 atoms, 500 k-points): 47 s on 4 vCPUs (AMD EPYC 9R45).", "r²SCAN single point, 10 runs: from 19 s (23 atoms, 500 k-points) to 5.7 min (92 atoms, 5×5×5 k-mesh) on 16 vCPUs (AMD EPYC), summing to 22 min.", "r²SCAN relaxation in a fixed cell, 12 runs (92 atoms, 16 k-points): from 47 s (4 steps) to 3.5 min (7 steps) on 16 vCPUs (AMD EPYC), summing to 21 min.", "Together these used 12 vCPU-hours.", "Its runs, timed or not, include those on the perfect crystal, but not any shared ones behind its elements' energies and its competing phases."]}}